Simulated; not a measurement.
{"formula": "Co5Mn3O16", "space_group": "Cm", "property": "altermagnetism and spin splitting", "method": {"name": "r²SCAN+U (U = 2.3 eV on Co and 1.7 eV on Mn)", "program": "dft", "known_error": "Its classing of a given order agreed with a second analysis for all 137 antiferromagnets in our tests, so it is as sure as the calculated order and structure."}, "notes": ["The remaining notes are on the crystal's structure and ground state.", "In our tests on oxides, the gap in r²SCAN with a U missed measured ones by 0.5 eV on average, and was about as often too wide as too narrow.", "r²SCAN+U can choose the wrong magnetic order, or give one to a crystal that really has none."], "caution": "The crystal's structure or ground state is in some doubt; see the notes after the results.", "structure": {"cell": {"a": 9.669, "b": 5.621, "c": 8.495, "beta": 90.85}, "sites": [["Co", "2a", 0, 0, 0], ["Co", "2a", 0.1664, 0, 0.2811], ["Co", "2a", 0.5014, 0, 0.7787], ["Co", "4b", 0.4177, 0.2485, 0.5015], ["Mn", "2a", 0.6663, 0, 0.5061], ["Mn", "4b", 0.2494, 0.2482, 0.006], ["O", "2a", 0.1675, 0, 0.8912], ["O", "2a", 0.3127, 0, 0.1402], ["O", "2a", 0.3566, 0, 0.6309], ["O", "2a", 0.5003, 0, 0.3909], ["O", "2a", 0.662, 0, 0.8952], ["O", "2a", 0.8341, 0, 0.1147], ["O", "2a", 0.8358, 0, 0.6141], ["O", "2a", 1.0018, 0, 0.3996], ["O", "4b", 0.0723, 0.2791, 0.6366], ["O", "4b", 0.0913, 0.2158, 0.136], ["O", "4b", 0.2514, 0.2484, 0.3961], ["O", "4b", 0.4175, 0.2515, 0.8956]], "relaxed_in": "r²SCAN+U (U = 2.3 eV on Co and 1.7 eV on Mn)", "starting_structure": "a calculated one from the Materials Project"}, "values": {"is_altermagnet": false, "largest_spin_moment_within_a_sphere_μB": 2.58}, "ground_state": {"method": "r²SCAN+U", "program": "dft", "energy_above_hull_meV_per_atom": 150, "magnetic_order": "antiferromagnetic"}, "notes_on_the_results": {"notes": ["In the calculated order, spins are parallel out to 2.79 Å, and opposed in all of the Co1–Mn2 pairs at 2.81 Å and in all of the Co4–Mn1 pairs at 2.81 Å. An element's sites are numbered as they come in the structure. The real crystal's pattern can be another.", "It isn't an altermagnet, since a translation takes one spin's atoms to the other's, which makes the two spins' bands the same at every k-point. None of the orders that were searched is one.", "The remaining notes are on the crystal's structure and ground state.", "In rougher runs, whose k-points may differ, another magnetic order lies only 1.9 meV per Co or Mn atom above the one that is given, and has a gap in r²SCAN+U that is about 0.3 eV narrower."]}}